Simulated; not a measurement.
{"formula": "Li2CN2", "space_group": "I4/mmm", "property": "dielectric response", "method": {"name": "r²SCAN perturbation theory, at 0 K", "program": "dft", "known_error": "In our tests against measurements, in r²SCAN, electronic permittivities of main-group and closed-shell compounds were typically 4% too high (65 crystals), and static ones under 20 were 4% off (85, mostly measured at room temperature)."}, "notes": ["The indices and the reflectance, at normal incidence, hold well below the gap and above the vibrations, and the polarisability is by Clausius and Mossotti's relation. A single permittivity is a mean over directions, and the single index and the reflectance follow from the mean electronic permittivity. The principal indices are listed lowest first, and the birefringence is their spread.", "Tensors have x along a and y in the plane of a and b, and a Born tensor is that of the atom at its site's listed position, with a row for each direction of the field.", "The listed frequencies are harmonic, at Γ and transverse, with each degenerate set given once. Stability away from Γ wasn't calculated.", "The remaining notes are on the crystal's structure and ground state.", "The gap in r²SCAN is typically 20 to 30% too narrow, by our tests."], "caution": "The crystal's structure or ground state is in some doubt; see the notes after the results.", "values": {"static_permittivity": 5.01, "electronic_permittivity": 2.62, "ionic_permittivity": 2.39, "refractive_index": 1.62, "principal_refractive_indices": [1.471, 1.471, 1.884], "birefringence": 0.413, "reflectance_below_the_gap": 0.056, "electronic_polarisability_Å3_per_formula_unit": 4.88, "static_permittivity_tensor": [[4.02, 0, 0], [0, 4.02, 0], [0, 0, 6.99]], "electronic_permittivity_tensor": [[2.16, 0, 0], [0, 2.16, 0], [0, 0, 3.55]], "born_charges_e": [{"site": "Li", "mean": 1.04, "tensor": [[0.97, 0, 0], [0, 0.97, 0], [0, 0, 1.17]]}, {"site": "C", "mean": 1.37, "tensor": [[-0.05, 0, 0], [0, -0.05, 0], [0, 0, 4.21]]}, {"site": "N", "mean": -1.72, "tensor": [[-0.95, 0, 0], [0, -0.95, 0], [0, 0, -3.28]]}], "infrared_active_frequencies_cm-1": [401, 446, 685, 2058], "permittivity_that_each_adds": [1.16, 0.97, 0.08, 0.18], "other_optical_frequencies_cm-1": [290, 308, 502, 1317], "highest_polar_longitudinal_frequency_cm-1": 2215}, "measured": ["Measured: highest zone-centre phonon 2035 cm⁻¹ (powder, diffuse-reflectance FTIR)."], "structure": {"cell": {"a": 3.656, "c": 8.705}, "sites": [["Li", "4d", 0, 0.5, 0.25], ["C", "2a", 0, 0, 0], ["N", "4e", 0, 0, 0.141]], "relaxed_in": "r²SCAN", "starting_structure": "a measured one from the Crystallography Open Database"}, "ground_state": {"method": "r²SCAN", "program": "dft", "energy_above_hull_meV_per_atom": 0, "magnetic_order": "none"}, "notes_on_the_results": {"notes": ["Of the 2.39 that the ions add to the mean permittivity, 1.16 comes from the vibration at 401 cm⁻¹ (kinetic energy 73% Li, 15% C and 12% N) and 0.97 from that at 446 cm⁻¹ (74% Li and 21% N). The polar vibrations' mean frequency, weighted by what each adds and taken over inverse squares, is 441 cm⁻¹.", "The lowest optical vibration's kinetic energy is 97% N, and the highest one's 72% C and 27% N.", "The structure's symmetry forbids piezoelectricity.", "The remaining notes are on the crystal's structure and ground state.", "Learned potentials relaxed some other structures of this formula and put them higher, and DFT didn't calculate them, so one may still be lower."]}, "run_times": {"this_property": ["r²SCAN DFPT Γ-point phonons, permittivity and Born charges with their ground state (5 atoms, 147 k-points, further k-points of its own for the field's response): 12 s on 4 vCPUs (AMD EPYC)."]}}